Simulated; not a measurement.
{"series": "Si on Ga in GaSb", "what_changes": "the dopant's concentration, and with it the shape of its ordered array", "about": "These values are gathered from the members' own records, and the series may have further members that aren't given here. A pair of members is compared in the methods that have both. The methods disagree on it if two put it in opposite orders, each by more than any stated margin, and it's otherwise too close to tell if one is within that margin. Signs are counted likewise. A percentage is null where the mean size is within the margin. Agreement between methods doesn't show that they're right.", "quantities": [{"quantity": "free electrons for each dopant, with holes negative", "methods_and_checks": ["Plane-wave PAW calculations in VASP 6.6.1 (our patched build) of ordered supercells with the undoped lattice, on r²SCAN's structures (with rVV10 in a layered host), with no spin–orbit coupling. Our own script unfolds their bands onto the host's."], "members": [{"member": "1.56% of the Ga sites (2.7×10²⁰ cm⁻³)", "r²SCAN": 1.0, "TASK": 1.0, "LAK": 1.0}, {"member": "3.12% of the Ga sites (5.5×10²⁰ cm⁻³)", "r²SCAN": 1.0, "TASK": 1.0, "LAK": 1.0}, {"member": "6.25% of the Ga sites (1.1×10²¹ cm⁻³)", "HSE06": 1.0, "r²SCAN": 1.0, "TASK": 1.0, "LAK": 1.0}], "agreement": {"margin": 0.15, "all methods": {"on_each_member's_sign": {"agree": 3, "disagree": 0}, "on_each_pair's_order": {"agree": 0, "disagree": 0, "too_close_to_tell": 3}}, "TASK against r²SCAN": {"on_each_member's_sign": {"agree": 3, "disagree": 0}, "on_each_pair's_order": {"agree": 0, "disagree": 0, "too_close_to_tell": 3}, "mean_difference": 0.0, "mean_absolute_difference_as_percent_of_the_mean_size": 0.0, "mean_absolute_difference_in_changes_between_members_as_percent_of_their_mean_size": null}, "LAK against r²SCAN": {"on_each_member's_sign": {"agree": 3, "disagree": 0}, "on_each_pair's_order": {"agree": 0, "disagree": 0, "too_close_to_tell": 3}, "mean_difference": 0.0, "mean_absolute_difference_as_percent_of_the_mean_size": 0.0, "mean_absolute_difference_in_changes_between_members_as_percent_of_their_mean_size": null}}}, {"quantity": "the change in the gap between the host's band edges, at the undoped lattice, in eV", "methods_and_checks": ["Plane-wave PAW calculations in VASP 6.6.1 (our patched build) of ordered supercells with the undoped lattice, on r²SCAN's structures (with rVV10 in a layered host), with no spin–orbit coupling. Our own script unfolds their bands onto the host's. None of these functionals has the carriers' dynamical screening, which narrows a real doped crystal's gap, and only the hybrid has part of their exchange. The gap's narrowing by carriers missed our check: for Si in β-Ga₂O₃ and Zn in GaAs, HSE06 gave only about 12% of that inferred from measurements, and the meta-GGAs about 5%. For 11 isovalent dopants in tetrahedral hosts and In₂O₃, HSE06's change of gap, with the lattice free, always had the measured sign, and a median error of 0.02 eV, or 18% (15 to 34% in the meta-GGAs). It missed our check on the differences between one host's dopants. The array's shape matters. For 147 dopants in two shapes of cell, scaled to one concentration, r²SCAN's change of gap differed by a median of 0.012 eV (28% of it), and for one in ten by over 0.04 eV, or more than its own size. The edges are the host's own, at Γ and at Γ, and each is the mean of any states that the dopant splits, at one k-point of the cell. Its own states, a split-off one or another valley may lie further into the gap."], "members": [{"member": "1.56% of the Ga sites (2.7×10²⁰ cm⁻³)", "r²SCAN": -0.065, "TASK": -0.07, "LAK": -0.09}, {"member": "3.12% of the Ga sites (5.5×10²⁰ cm⁻³)", "r²SCAN": -0.03, "TASK": -0.03, "LAK": -0.035}, {"member": "6.25% of the Ga sites (1.1×10²¹ cm⁻³)", "HSE06": -0.128, "r²SCAN": -0.084, "TASK": -0.08, "LAK": -0.095}], "agreement": {"margin": 0.01, "all methods": {"on_each_member's_sign": {"agree": 3, "disagree": 0}, "on_each_pair's_order": {"agree": 2, "disagree": 0, "too_close_to_tell": 1}}, "TASK against r²SCAN": {"on_each_member's_sign": {"agree": 3, "disagree": 0}, "on_each_pair's_order": {"agree": 2, "disagree": 0, "too_close_to_tell": 1}, "mean_difference": -0.000333, "mean_absolute_difference_as_percent_of_the_mean_size": 5.0, "mean_absolute_difference_in_changes_between_members_as_percent_of_their_mean_size": 16.7}, "LAK against r²SCAN": {"on_each_member's_sign": {"agree": 3, "disagree": 0}, "on_each_pair's_order": {"agree": 2, "disagree": 0, "too_close_to_tell": 1}, "mean_difference": -0.0137, "mean_absolute_difference_as_percent_of_the_mean_size": 22.9, "mean_absolute_difference_in_changes_between_members_as_percent_of_their_mean_size": 37.0}}}, {"quantity": "the Fermi level's depth into the conduction band, in eV", "methods_and_checks": ["Plane-wave PAW calculations in VASP 6.6.1 (our patched build) of ordered supercells with the undoped lattice, on r²SCAN's structures (with rVV10 in a layered host), with no spin–orbit coupling. Our own script unfolds their bands onto the host's. The rise of the absorption edge, or of the Fermi level over the valence edge, missed our check: for 10 donors in oxides and GaN, HSE06's was always above the measured one, by a median of 0.24 eV, or 82%, and the meta-GGAs' by 0.23 to 0.29 eV. It had the right order in 39 of the 41 pairs of one lab's samples that differ by over 0.05 eV. Between two shapes of cell, for 120 donors and acceptors in r²SCAN, the dopant's effect on the Fermi level differed by a median of 0.006 eV (2% of its depth), and for one in ten by over 0.04 eV (9%). Its effect on the mass differed by under 4% of the mass for nine in ten."], "members": [{"member": "1.56% of the Ga sites (2.7×10²⁰ cm⁻³)", "r²SCAN": 0.467, "TASK": 0.468, "LAK": 0.415}, {"member": "3.12% of the Ga sites (5.5×10²⁰ cm⁻³)", "r²SCAN": 0.51, "TASK": 0.506, "LAK": 0.43}, {"member": "6.25% of the Ga sites (1.1×10²¹ cm⁻³)", "HSE06": 0.669, "r²SCAN": 0.68, "TASK": 0.701, "LAK": 0.6}], "agreement": {"margin": 0.03, "all methods": {"on_each_member's_sign": {"agree": 3, "disagree": 0}, "on_each_pair's_order": {"agree": 2, "disagree": 0, "too_close_to_tell": 1}}, "TASK against r²SCAN": {"on_each_member's_sign": {"agree": 3, "disagree": 0}, "on_each_pair's_order": {"agree": 3, "disagree": 0}, "mean_difference": 0.006, "mean_absolute_difference_as_percent_of_the_mean_size": 1.6, "mean_absolute_difference_in_changes_between_members_as_percent_of_their_mean_size": 11.7}, "LAK against r²SCAN": {"on_each_member's_sign": {"agree": 3, "disagree": 0}, "on_each_pair's_order": {"agree": 2, "disagree": 0, "too_close_to_tell": 1}, "mean_difference": -0.0707, "mean_absolute_difference_as_percent_of_the_mean_size": 12.8, "mean_absolute_difference_in_changes_between_members_as_percent_of_their_mean_size": 13.1}}}, {"quantity": "the electrons' optical mass, in free electron masses", "methods_and_checks": ["Plane-wave PAW calculations in VASP 6.6.1 (our patched build) of ordered supercells with the undoped lattice, on r²SCAN's structures (with rVV10 in a layered host), with no spin–orbit coupling. Our own script unfolds their bands onto the host's. The masses missed our check against measured plasma energies: for 10 pairs of host and dopant, HSE06's median error was 32%, and the meta-GGAs' 19 to 34%. In HSE06, Mo in In₂O₃ got no mass, and counts as a miss. P in Ge was within 1%, Sn in In₂O₃ about 10% too light, C in GaAs 45% too heavy, and Nb in SrTiO₃ 65% too light. Two labs' masses for Al in ZnO themselves differ by a factor of 1.8. Between two shapes of cell, for 120 donors and acceptors in r²SCAN, the dopant's effect on the Fermi level differed by a median of 0.006 eV (2% of its depth), and for one in ten by over 0.04 eV (9%). Its effect on the mass differed by under 4% of the mass for nine in ten."], "members": [{"member": "1.56% of the Ga sites (2.7×10²⁰ cm⁻³)", "r²SCAN": 0.157, "TASK": 0.163, "LAK": 0.164}, {"member": "3.12% of the Ga sites (5.5×10²⁰ cm⁻³)", "r²SCAN": 0.173, "TASK": 0.177, "LAK": 0.181}, {"member": "6.25% of the Ga sites (1.1×10²¹ cm⁻³)", "HSE06": 0.201, "r²SCAN": 0.205, "TASK": 0.204, "LAK": 0.212}], "agreement": {"margin": 0.02, "all methods": {"on_each_member's_sign": {"agree": 3, "disagree": 0}, "on_each_pair's_order": {"agree": 2, "disagree": 0, "too_close_to_tell": 1}}, "TASK against r²SCAN": {"on_each_member's_sign": {"agree": 3, "disagree": 0}, "on_each_pair's_order": {"agree": 2, "disagree": 0, "too_close_to_tell": 1}, "mean_difference": 0.003, "mean_absolute_difference_as_percent_of_the_mean_size": 2.1, "mean_absolute_difference_in_changes_between_members_as_percent_of_their_mean_size": 14.6}, "LAK against r²SCAN": {"on_each_member's_sign": {"agree": 3, "disagree": 0}, "on_each_pair's_order": {"agree": 2, "disagree": 0, "too_close_to_tell": 1}, "mean_difference": 0.00733, "mean_absolute_difference_as_percent_of_the_mean_size": 4.1, "mean_absolute_difference_in_changes_between_members_as_percent_of_their_mean_size": 2.1}}}, {"quantity": "the electrons' optical mass over that of the undoped host's rigid bands with as many, less one, in %", "methods_and_checks": ["Plane-wave PAW calculations in VASP 6.6.1 (our patched build) of ordered supercells with the undoped lattice, on r²SCAN's structures (with rVV10 in a layered host), with no spin–orbit coupling. Our own script unfolds their bands onto the host's. Between two shapes of cell, for 120 donors and acceptors in r²SCAN, the dopant's effect on the Fermi level differed by a median of 0.006 eV (2% of its depth), and for one in ten by over 0.04 eV (9%). Its effect on the mass differed by under 4% of the mass for nine in ten."], "members": [{"member": "1.56% of the Ga sites (2.7×10²⁰ cm⁻³)", "r²SCAN": 4.0, "TASK": 3.0, "LAK": 2.0}, {"member": "3.12% of the Ga sites (5.5×10²⁰ cm⁻³)", "r²SCAN": 2.0, "TASK": 2.0, "LAK": 2.0}, {"member": "6.25% of the Ga sites (1.1×10²¹ cm⁻³)", "HSE06": 0.0, "r²SCAN": 1.0, "TASK": 1.0, "LAK": 1.0}], "agreement": {"margin": 8.0, "all methods": {"on_each_member's_sign": {"agree": 0, "disagree": 0, "too_close_to_tell": 3}, "on_each_pair's_order": {"agree": 0, "disagree": 0, "too_close_to_tell": 3}}, "TASK against r²SCAN": {"on_each_member's_sign": {"agree": 0, "disagree": 0, "too_close_to_tell": 3}, "on_each_pair's_order": {"agree": 0, "disagree": 0, "too_close_to_tell": 3}, "mean_difference": -0.333, "mean_absolute_difference_as_percent_of_the_mean_size": null, "mean_absolute_difference_in_changes_between_members_as_percent_of_their_mean_size": null}, "LAK against r²SCAN": {"on_each_member's_sign": {"agree": 0, "disagree": 0, "too_close_to_tell": 3}, "on_each_pair's_order": {"agree": 0, "disagree": 0, "too_close_to_tell": 3}, "mean_difference": -0.667, "mean_absolute_difference_as_percent_of_the_mean_size": null, "mean_absolute_difference_in_changes_between_members_as_percent_of_their_mean_size": null}}}, {"quantity": "the rise of the vertical absorption edge with electrons, at the undoped lattice, in eV", "methods_and_checks": ["Plane-wave PAW calculations in VASP 6.6.1 (our patched build) of ordered supercells with the undoped lattice, on r²SCAN's structures (with rVV10 in a layered host), with no spin–orbit coupling. Our own script unfolds their bands onto the host's. None of these functionals has the carriers' dynamical screening, which narrows a real doped crystal's gap, and only the hybrid has part of their exchange. The rise of the absorption edge, or of the Fermi level over the valence edge, missed our check: for 10 donors in oxides and GaN, HSE06's was always above the measured one, by a median of 0.24 eV, or 82%, and the meta-GGAs' by 0.23 to 0.29 eV. It had the right order in 39 of the 41 pairs of one lab's samples that differ by over 0.05 eV."], "members": [{"member": "1.56% of the Ga sites (2.7×10²⁰ cm⁻³)", "r²SCAN": 0.417, "TASK": 0.42, "LAK": 0.339}, {"member": "3.12% of the Ga sites (5.5×10²⁰ cm⁻³)", "r²SCAN": 0.502, "TASK": 0.509, "LAK": 0.416}, {"member": "6.25% of the Ga sites (1.1×10²¹ cm⁻³)", "HSE06": 0.574, "r²SCAN": 0.628, "TASK": 0.673, "LAK": 0.536}], "agreement": {"margin": 0.03, "all methods": {"on_each_member's_sign": {"agree": 3, "disagree": 0}, "on_each_pair's_order": {"agree": 3, "disagree": 0}}, "TASK against r²SCAN": {"on_each_member's_sign": {"agree": 3, "disagree": 0}, "on_each_pair's_order": {"agree": 3, "disagree": 0}, "mean_difference": 0.0183, "mean_absolute_difference_as_percent_of_the_mean_size": 3.6, "mean_absolute_difference_in_changes_between_members_as_percent_of_their_mean_size": 19.9}, "LAK against r²SCAN": {"on_each_member's_sign": {"agree": 3, "disagree": 0}, "on_each_pair's_order": {"agree": 3, "disagree": 0}, "mean_difference": -0.0853, "mean_absolute_difference_as_percent_of_the_mean_size": 16.5, "mean_absolute_difference_in_changes_between_members_as_percent_of_their_mean_size": 6.6}}}, {"quantity": "the change in the gap once the lattice is free, in eV", "methods_and_checks": ["Plane-wave PAW calculations in VASP 6.6.1 (our patched build) of ordered supercells with the undoped lattice, on r²SCAN's structures (with rVV10 in a layered host), with no spin–orbit coupling. Our own script unfolds their bands onto the host's. None of these functionals has the carriers' dynamical screening, which narrows a real doped crystal's gap, and only the hybrid has part of their exchange. The gap's narrowing by carriers missed our check: for Si in β-Ga₂O₃ and Zn in GaAs, HSE06 gave only about 12% of that inferred from measurements, and the meta-GGAs about 5%. For 11 isovalent dopants in tetrahedral hosts and In₂O₃, HSE06's change of gap, with the lattice free, always had the measured sign, and a median error of 0.02 eV, or 18% (15 to 34% in the meta-GGAs). It missed our check on the differences between one host's dopants. The array's shape matters. For 147 dopants in two shapes of cell, scaled to one concentration, r²SCAN's change of gap differed by a median of 0.012 eV (28% of it), and for one in ten by over 0.04 eV, or more than its own size. The edges are the host's own, at Γ and at Γ, and each is the mean of any states that the dopant splits, at one k-point of the cell. Its own states, a split-off one or another valley may lie further into the gap. To that is added the undoped host's change of gap, in r²SCAN, under the strain that would free the doped cell."], "members": [{"member": "3.12% of the Ga sites (5.5×10²⁰ cm⁻³)", "r²SCAN": -0.053, "TASK": -0.053, "LAK": -0.059}, {"member": "6.25% of the Ga sites (1.1×10²¹ cm⁻³)", "HSE06": -0.17, "r²SCAN": -0.126, "TASK": -0.122, "LAK": -0.137}], "agreement": {"margin": 0.01, "all methods": {"on_each_member's_sign": {"agree": 2, "disagree": 0}, "on_each_pair's_order": {"agree": 1, "disagree": 0}}, "TASK against r²SCAN": {"on_each_member's_sign": {"agree": 2, "disagree": 0}, "on_each_pair's_order": {"agree": 1, "disagree": 0}, "mean_difference": 0.002, "mean_absolute_difference_as_percent_of_the_mean_size": 2.2, "mean_absolute_difference_in_changes_between_members_as_percent_of_their_mean_size": 5.5}, "LAK against r²SCAN": {"on_each_member's_sign": {"agree": 2, "disagree": 0}, "on_each_pair's_order": {"agree": 1, "disagree": 0}, "mean_difference": -0.0085, "mean_absolute_difference_as_percent_of_the_mean_size": 9.5, "mean_absolute_difference_in_changes_between_members_as_percent_of_their_mean_size": 6.8}}}, {"quantity": "the lattice's mean linear strain over the dopants' density, in Å³", "methods_and_checks": ["r²SCAN in VASP 6.6.1 (our patched build): the stress of an ordered supercell, relaxed at the undoped lattice, over the host's stiffness. Against measured lattices, for 17 dopants in Si, Ge, diamond, GaAs, GaSb and two oxides, the median error in the strain over the dopants' density was 0.25 Å³, or 9%, with every sign right, which passed our check. In those oxides, Nb's in SrTiO₃ was 1% too large, and Sn's in In₂O₃ 37% too small. It has no layered host. "], "members": [{"member": "3.12% of the Ga sites (5.5×10²⁰ cm⁻³)", "r²SCAN": 1.85}, {"member": "6.25% of the Ga sites (1.1×10²¹ cm⁻³)", "r²SCAN": 1.68}]}]}